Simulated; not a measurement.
{"formula": "BaNi(SeO4)2", "space_group": "R-3", "property": "dielectric response", "method": {"name": "r²SCAN+U (U = 2.4 eV on Ni) finite displacements for the vibrations and the Born charges, by forces and Berry phases, and HSE06 perturbation theory for the electronic permittivity, at 0 K, in its magnetic order", "program": "dft", "known_error": "In our tests of this method on magnetic insulators in which HSE06 gave a value, most of them with a U, the electronic permittivity was typically 5% from the measured one (12 crystals, whose mean errors reached 10%), and the static one typically 7% (15, many measured at room temperature, whose mean errors reached 21%)."}, "notes": ["Perturbation theory here doesn't take r²SCAN with spin, so the electronic permittivity is HSE06's, on the same structure.", "The indices and the reflectance, at normal incidence, hold well below the gap and above the vibrations, and the polarisability is by Clausius and Mossotti's relation. A single permittivity is a mean over directions, and the single index and the reflectance follow from the mean electronic permittivity. The principal indices are listed lowest first, and the birefringence is their spread.", "Tensors have x along a and y in the plane of a and b, and a Born tensor is that of the atom at its site's listed position, with a row for each direction of the field. An element's sites are numbered in the structure's order.", "The listed frequencies are harmonic, at Γ and transverse, with each degenerate set given once. Stability away from Γ wasn't calculated.", "The remaining notes are on the crystal's structure and ground state.", "In our tests on oxides of divalent Mn or Ni, the gap in r²SCAN with a U was mostly too narrow, by up to 1.8 eV.", "r²SCAN+U can choose the wrong magnetic order, or give one to a crystal that really has none."], "caution": "The crystal's structure or ground state is in some doubt; see the notes after the results.", "structure": {"cell": {"a": 5.002, "c": 22.605}, "sites": [["Ba", "3a", 0, 0, 0], ["Ni", "3b", 0, 0, 0.5], ["Se", "6c", 0, 0, 0.2403], ["O", "6c", 0, 0, 0.3135], ["O", "18f", 0.0096, 0.3551, 0.8875]], "relaxed_in": "r²SCAN+U (U = 2.4 eV on Ni)", "starting_structure": "a calculated one from the Alexandria database"}, "values": {"static_permittivity": 8.0, "electronic_permittivity": 3.1, "ionic_permittivity": 4.9, "refractive_index": 1.76, "principal_refractive_indices": [1.726, 1.778, 1.778], "birefringence": 0.052, "reflectance_below_the_gap": 0.076, "electronic_polarisability_Å3_per_formula_unit": 16.1, "static_permittivity_tensor": [[7.98, 0, 0], [0, 7.98, 0], [0, 0, 8.04]], "electronic_permittivity_tensor": [[3.16, 0, 0], [0, 3.16, 0], [0, 0, 2.98]], "born_charges_e": [{"site": "Ba", "mean": 2.71, "tensor": [[2.79, 0.08, 0], [-0.08, 2.79, 0], [0, 0, 2.56]]}, {"site": "Ni", "mean": 2.36, "tensor": [[2.38, -0.47, 0], [0.47, 2.38, 0], [0, 0, 2.3]]}, {"site": "Se", "mean": 3.47, "tensor": [[3.51, 0.31, 0], [-0.31, 3.51, 0], [0, 0, 3.38]]}, {"site": "O1", "mean": -1.55, "tensor": [[-1.34, -0.05, 0], [0.05, -1.34, 0], [0, 0, -1.97]]}, {"site": "O2", "mean": -1.49, "tensor": [[-1.57, -0.46, -0.43], [-0.42, -1.61, -0.18], [-0.42, -0.21, -1.28]]}], "infrared_active_frequencies_cm-1": [87, 95, 133, 203, 228, 289, 342, 402, 449, 825, 838, 849], "permittivity_that_each_adds": [1.27, 1.12, 0.46, 0.11, 0.66, 0.0, 0.15, 0.31, 0.4, 0.1, 0.04, 0.28], "other_optical_frequencies_cm-1": [126, 149, 197, 289, 365, 432, 444, 835, 846, 886], "highest_polar_longitudinal_frequency_cm-1": 910}, "ground_state": {"method": "r²SCAN+U", "program": "dft", "energy_above_hull_meV_per_atom": 21, "magnetic_order": "ferromagnetic", "kind_of_order_is_decided_in_this_method": false}, "notes_on_the_results": {"notes": ["Of the 4.90 that the ions add to the mean permittivity, 1.27 comes from the vibration at 87 cm⁻¹ (kinetic energy 65% Ba, 16% O and 10% Se), 1.12 from that at 95 cm⁻¹ (71% Ba, 14% O and 14% Se) and 0.66 from that at 228 cm⁻¹ (69% Ni, 21% O and 10% Se). The polar vibrations' mean frequency, weighted by what each adds and taken over inverse squares, is 120 cm⁻¹.", "The lowest optical vibration's kinetic energy is 65% Ba, 16% O and 10% Se, and the highest one's 78% O and 22% Se.", "The structure's symmetry forbids piezoelectricity.", "For comparison, the crystal was relaxed again and calculated wholly in PBEsol, with a U of 6.2 eV on Ni. Its volume there is 1.1% smaller. Its gap on the k-mesh is then 3.33 eV. That gives a mean electronic permittivity of 3.49 and a static one of 9.13, with the lowest vibration at 82 cm⁻¹. That relaxation, and any run in PBEsol with phonons or Berry phases, count in this record's times, but not in its values.", "The remaining notes are on the crystal's structure and ground state.", "The magnetic order is undecided, since the lowest states are too close to rank with confidence.", "The gap depends on the order: in r²SCAN+U and on the same k-points, another state, with opposed spins and no net moment, has a gap that is 0.06 eV wider."]}, "run_times": {"this_property": ["r²SCAN+U finite-difference Γ-point phonons with their ground state (12 atoms, 64 k-points, spin-polarised): 2.2 min on 16 vCPUs (Intel Xeon).", "r²SCAN+U single point with Berry-phase polarisation (12 atoms, 5×5×5 k-mesh, spin-polarised): 28 s on 4 vCPUs (Intel Xeon).", "r²SCAN+U single point with Berry-phase polarisation, 12 runs (12 atoms, 5×5×5 k-mesh, spin-polarised): 10 to 29 s each on 16 vCPUs, summing to 3.4 min.", "HSE06 single point (12 atoms, 25 k-points, spin-polarised): 12 s on 16 vCPUs (AMD EPYC).", "HSE06 DFPT permittivity and Born charges with their ground state (12 atoms, 25 k-points, further k-points of its own for the field's response, spin-polarised): 2.0 min on 16 vCPUs (AMD EPYC).", "PBEsol+U single point, 2 runs (12 atoms, spin-polarised): 7 s (64 k-points) and 18 s (256 k-points) on 4 vCPUs (AMD EPYC).", "PBEsol+U relaxation (12 atoms, 64 k-points, spin-polarised, 6 steps): 21 s on 4 vCPUs (AMD EPYC).", "PBEsol+U single point with band energies, 2 runs (12 atoms, 256 k-points, spin-polarised): 10 s (bands at 53 k-points) and 13 s (bands at 79 k-points) on 16 vCPUs (AMD EPYC).", "PBEsol+U single point with band energies (12 atoms, 256 k-points, bands at 7 k-points, spin-polarised): 20 s on 4 vCPUs (AMD EPYC).", "PBEsol+U DFPT Γ-point phonons, permittivity and Born charges with their ground state (12 atoms, 64 k-points, further k-points of its own for the field's response, spin-polarised): 28 s on 16 vCPUs (AMD EPYC).", "Together these used 2.4 vCPU-hours."]}}